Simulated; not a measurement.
{"formula": "Ba3Si2As4", "space_group": "C2/c", "property": "point defect", "of": {"defect": "As vacancy", "site": ["As", "8f", 0.2394, 0.4276, 0.2545]}, "method": {"name": "HSE06 supercell at one k-point, with the atoms held where r²SCAN+rVV10 left them after a search in PBEsol, and corrected for its size", "program": "VASP 6.6.1, with our DFT code for the band gap and the permittivities, and pydefect 0.10.1 for the correction", "known_error": "This sort of defect wasn't checked systematically, but donors' levels deeper than 0.1 eV were 0.3 eV from measured ones on average, and anion vacancies' 0.5 eV."}, "notes": ["Only the nearest neighbours are listed, so longer bonds may be left out.", "A shallow level's depth isn't the hybrid's own, since the model takes its mass and permittivity from the study in r²SCAN."], "caution": "Some of these results are doubtful; see the notes after them.", "values": {"host_band_gap_eV": 1.32, "stable_charges": [3, 1, 0], "further_charges_may_be_stable": true, "transition_levels": [{"charges": "+3/+1", "above_valence_band_eV": 0.27, "below_conduction_band_eV": 1.05}, {"charges": "+1/0", "above_valence_band_eV": 1.31, "below_conduction_band_eV": 0.02, "kind": "shallow donor"}]}, "structure": {"cell": {"a": 9.566, "b": 17.481, "c": 7.718, "beta": 122.58}, "sites": [["Ba", "4e", 0, 0.0565, 0.25], ["Ba", "4e", 0, 0.5659, 0.25], ["Ba", "4e", 0, 0.8097, 0.25], ["Si", "8f", 0.148, 0.3186, 0.3435], ["As", "8f", 0.2394, 0.4276, 0.2545], ["As", "8f", 0.2455, 0.198, 0.2945]], "relaxed_in": "r²SCAN+rVV10", "starting_structure": "a measured one from the Crystallography Open Database"}, "ground_state": {"method": "r²SCAN+rVV10", "program": "our DFT code", "energy_above_hull_meV_per_atom": 0, "magnetic_order": "none"}, "notes_on_the_results": {"notes": ["Charges from +3 to −1 were calculated, in a supercell of 54 atoms whose images lie 10.9 Å apart. There, at one mean-value k-point, away from Γ, VASP relaxed ten defect structures with PBEsol, and then, with r²SCAN+rVV10, the best at each charge that the defect held. A relaxation stops, often at its first step in the second functional, once it is predicted to gain under 4 meV more in the first or 8 meV in the second, and that gain is counted. One that runs out of steps may have up to 50 meV left. The size correction (after Kumagai and Oba) uses a static permittivity of 16 to 21 by axis. Of two sites it is on the one that is lowest at a charge of +1, by 0.19 eV in PBEsol. Its other charges were started only there, and on another site its levels may differ.", "VASP then ran HSE06 on four of the defect's structures and on the perfect cell, with the atoms held. Those are the states that were stable in r²SCAN or might become so, and the hybrid hasn't tested any other charge. The valence-band top is the perfect cell's highest level, moved by r²SCAN's step from its k-point to the true top, and the gap of 1.3 eV is HSE06's by our DFT code.", "As the Fermi level rises through the gap, the defect's charge goes from +3 to +1, then 0. (+3/+1) lies 0.27 eV above the valence-band top and 1.05 eV below the conduction-band bottom. It takes more than one electron at once, but there the charge +2 lies 0.09 eV higher, so near that a negative U isn't shown. (+1/0) is shallow: no deeper state of its electron was found, and a hydrogen-like model with a calculated band mass of 0.4 free-electron masses binds it by roughly 0.017 eV. No negative state was found to be stable in the gap.", "Counting from the valence-band top, the study from r²SCAN+rVV10's energies, in the same gap, has (+3/+1) at 0.18 eV; (+1/0) shallow, about 0.017 eV from the conduction-band bottom by a hydrogen-like model.", "At a charge of +1, its nearest Si (at first 2.35 Å away) moves about 0.2 Å inwards. At a charge of +3, one Si atom nearby moves 1.0 Å away from the site, and then has 1 Si at 2.30 Å and 3 As at 2.32 to 2.79 Å.", "That near the valence-band top, and at so high a charge, (+3/+1) may not lie in the gap at all, given the error of the correction for the cell's size. No search was made for a distortion that traps its electron on the host's atoms, and one so light is taken to stay free.", "The remaining notes are on the crystal's structure and ground state.", "At its size, the gap in r²SCAN+rVV10 is typically 20 to 40% too narrow, by our tests, and can be under half the real one."]}, "run_times": {"this_property": ["Our DFT code, r²SCAN single point (18 atoms, 3×3×3 k-mesh): 14 s on 4 vCPUs (AMD EPYC).", "Our DFT code, r²SCAN single point (18 atoms, 80 k-points): 10 s on 16 vCPUs (AMD EPYC).", "Our DFT code, r²SCAN single point with band energies, 4 runs (18 atoms, 3×3×3 k-mesh): from 8 s (bands at 15 k-points) to 19 s (bands at 71 k-points) on 16 vCPUs (AMD EPYC), summing to 46 s.", "Our DFT code, r²SCAN single point with band energies (18 atoms, 36 k-points, bands at 4 k-points): 11 s on 4 vCPUs (AMD EPYC 9R45).", "Our DFT code, HSE06 single point with band energies (18 atoms, 36 k-points, bands at 4 k-points): 2.5 min on 32 vCPUs (AMD EPYC).", "Our DFT code, r²SCAN DFPT Γ-point phonons, permittivity and Born charges with their ground state (18 atoms, 48 k-points, further k-points of its own for the field's response): 9 s on one H100 GPU.", "pydefect, finite-size charge corrections, 14 runs: 2 to 3 s each on 4 vCPUs (AMD EPYC), summing to 31 s.", "Its runs, timed or not, include those on the perfect crystal, and the semilocal search for the defect's structures."]}}